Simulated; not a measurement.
{"formula": "Mg2PdAl", "space_group": "P6_3/mmc", "property": "plasma frequency and Fermi velocity", "method": {"name": "r²SCAN", "program": "The DFT code and BoltzTraP2 26.3.1", "known_error": "In our tests on 28 metals, its plasma frequencies missed the measured ones by 13% in the median and were mostly too high, most of all in the magnets Fe and FeSn, at 1.7 and 2.6 times the measured."}, "notes": ["BoltzTraP2 interpolated the bands from 1859 irreducible k-points. The sums over the Fermi surface are at 300 K, without spin–orbit coupling. The plasma frequency is Drude's, unscreened. All electrons are taken to have one mean free path λ, which isn't calculated. Correlations that make electrons heavier are left out."], "values": {"plasma_frequency_eV": 5.88, "rms_fermi_velocity_1e5_m_per_s": 8.9, "resistivity_times_mean_free_path_1e-16_ohm_m2": 13.6, "lowest_plasma_frequency_eV": 3.6, "highest_plasma_frequency_eV": 6.74, "resistivity_times_mean_free_path_along_best_axis_1e-16_ohm_m2": 10.9, "resistivity_times_mean_free_path_along_worst_axis_1e-16_ohm_m2": 26.2}, "structure": {"cell": {"a": 4.382, "c": 8.664}, "sites": [["Mg", "4f", "1/3", "2/3", 0.5816], ["Pd", "2c", "1/3", "2/3", 0.25], ["Al", "2b", 0, 0, 0.25]], "relaxed_in": "r²SCAN", "starting_structure": "a calculated one from the Open Quantum Materials Database"}, "ground_state": {"method": "r²SCAN", "program": "dft", "energy_above_hull_meV_per_atom": 3, "magnetic_order": "none"}, "notes_on_the_results": {"notes": ["The plasma frequency is 6.74 eV in the ab plane and 3.60 along c, with a root mean square of 5.88. On their own k-mesh, these sums have 0.30 states per eV and atom at the Fermi level.", "The resistivity times λ is 10.9 × 10⁻¹⁶ Ω m² in the ab plane and 26.2 along c, with a harmonic mean of 13.6."]}, "run_times": {"this_property": ["r²SCAN single point with band energies, 2 runs (8 atoms, 405 k-points): 10 s (bands at 64 k-points) and 23 s (bands at 135 k-points) on 4 vCPUs (AMD EPYC).", "r²SCAN single point with band energies, 7 runs (8 atoms, 405 k-points): from 8 s (bands at 320 k-points) to 33 s (bands at 1,859 k-points) on 16 vCPUs (AMD EPYC), summing to 1.9 min.", "BoltzTraP2, band interpolation and Boltzmann transport, 5 runs (8 atoms, 6 bands): from 14 s (64 irreducible k-points) to 45 s (1,859 irreducible k-points) on 4 vCPUs (AMD EPYC), summing to 1.8 min.", "Together these used 41 vCPU-minutes."]}}